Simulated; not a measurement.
{"formula": "SrCu4S3", "space_group": "Cmcm", "property": "electric field gradients and quadrupole couplings", "method": {"name": "r²SCAN", "program": "dft", "known_error": "In our tests on 74 crystals, 83 quadrupole couplings of various elements lay typically 10% from the measured ones, and within 25% four times in five, though small ones can be far off."}, "notes": ["The gradients are for atoms at rest. Vzz is the tensor's principal value of largest size. A coupling is the size of eQVzz/h, for the isotope's tabulated quadrupole moment Q (Stone, IAEA, INDC(NDS)-0833, 2021). A site's number counts its element's sites in the structure's order.", "The remaining notes are on the crystal's structure and ground state.", "r²SCAN puts Cu's and Ag's filled d levels too high, so such a compound's gap is typically 0.6 to 1.1 eV too narrow, and can close."], "caution": "Some of these results are doubtful; see the notes after them.", "structure": {"cell": {"a": 3.881, "b": 14.119, "c": 9.963}, "sites": [["Sr", "4c", 0, 0.2443, 0.25], ["Cu", "8f", 0, 0.0018, 0.6263], ["Cu", "8f", 0, 0.4055, 0.5168], ["S", "4c", 0, 0.5666, 0.25], ["S", "8f", 0, 0.1549, 0.5595]], "relaxed_in": "r²SCAN", "starting_structure": "a guess, made by putting other elements into another crystal's structure, and relaxing or resizing it with learned potentials"}, "values": {"sites": {"Sr": {"Vzz_1e21_V_per_m2": 1.62, "asymmetry": 0.62, "isotope": "87Sr", "quadrupole_coupling_size_MHz": 12.0, "highest_NQR_line_MHz": 1.93}, "Cu1": {"Vzz_1e21_V_per_m2": -3.2, "asymmetry": 0.84, "Vzz_axis": "towards a neighbouring S", "isotope": "63Cu", "quadrupole_coupling_size_MHz": 17.0, "highest_NQR_line_MHz": 9.47}, "Cu2": {"Vzz_1e21_V_per_m2": 5.64, "asymmetry": 0.81, "Vzz_axis": "at 76° to its shortest bond (to S)", "isotope": "63Cu", "quadrupole_coupling_size_MHz": 30.0, "highest_NQR_line_MHz": 16.5}, "S1": {"Vzz_1e21_V_per_m2": -6.54, "asymmetry": 0.47, "isotope": "33S", "quadrupole_coupling_size_MHz": 11.0, "highest_NQR_line_MHz": 5.69}, "S2": {"Vzz_1e21_V_per_m2": -5.64, "asymmetry": 0.96, "isotope": "33S", "quadrupole_coupling_size_MHz": 9.47, "highest_NQR_line_MHz": 5.41}}}, "ground_state": {"method": "r²SCAN", "program": "dft", "energy_above_hull_meV_per_atom": 32, "magnetic_order": "none"}, "notes_on_the_results": {"notes": ["By Löwdin's projections, Cu1's d orbitals hold 9.81 electrons, and dxy + dx²−y² − (dxz + dyz)/2 − dz² is +0.03, with z along the axis of Vzz; Cu2's d orbitals hold 9.79 electrons, and dxy + dx²−y² − (dxz + dyz)/2 − dz² is −0.03, with z along the axis of Vzz. These counts move charge from anions to cations, so they compare only between sites with like neighbours, and to about 0.03 electron. A positive imbalance makes Vzz more positive, but uneven p orbitals, which aren't counted, often outweigh it.", "Where the asymmetry is near 1, Vzz's sign and axis say little."]}, "run_times": {"this_property": ["r²SCAN single point with electric field gradients (16 atoms, 144 k-points): 23 s on 4 vCPUs (AMD EPYC).", "r²SCAN single point (16 atoms, 144 k-points): 34 s on 4 vCPUs (AMD EPYC).", "Together these used 3.8 vCPU-minutes."]}}